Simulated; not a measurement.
{"material": "amorphous Sn₀.₈Al₀.₂O₁.₉ on Si₃Ge", "family": "amorphous insulators on silicon, germanium and other cubic channels", "design": {"channel": "Si3Ge", "host": "Sn", "guest": "Al", "share": 0.2, "nitrogen": 0}, "what": "one cell of amorphous Sn₀.₈Al₀.₂O₁.₉", "formula": "Al8Sn32O76", "method": "Quenched from the melt with the learned potential PET-MAD, which also gave the vibrations, and relaxed with its cell in r²SCAN (our DFT code). The gap with vibrations is from one snapshot, so its difference from the gap at rest is noisy. A gap is at Γ. It passes over one filled level for every 20 anions, and up to as many empty ones that are spread over fewer than ten atoms. The optical permittivity is from r²SCAN in VASP.", "check_against_measurements": {"summary": "This method failed its check, against internal photoemission from one group on 12 channels and photoemission from seven groups on silicon. Between channels, a change in the insulator's conduction edge over the channel's valence edge was 0.68 eV off (root mean square), where 0.5 was allowed and predicting no change gives 0.70. A change of insulator was 0.69 eV off for electrons, against 0.64, and 0.87 for holes, against 0.92. Without silica, both were about twice as far off as predicting no change. Against internal photoemission, the conduction edges of insulators other than silica lay 0.5 eV too low on silicon, on average, and 0.5 eV too high on germanium. Barriers for holes were 0.7 eV too high on average, and Al₂O₃'s and HfO₂'s on silicon 0.9 to 2.3 eV too high. Nine of the alloy channels weren't compared, SiGe among them. The channel's gap, which the barrier for electrons subtracts, is unchecked, as are the density, the permittivity and the bonds.", "properties": {}}, "caveats": ["By our own rule, a cell is partly crystallised if its cations' strongest Bragg peak is over half a perfect crystal's. Glassy ones have 0.15 to 0.4 of it, and some lie between.", "The hybrid's gaps of these glasses can miss those of real films by about 2 eV either way. Silica's is 9.9 eV against a measured 8.9 (Afanas'ev and Stesmans, 2000)."], "quench_ps": 13.8, "partly_crystallised": false, "density_g_cm3": 5.802, "optical_permittivity_zz": 3.805, "gap_ev": {"r2scan": 1.627, "hse06": 2.665, "dielectric_dependent_pbe0": 3.524, "dielectric_dependent_pbe0_with_vibrations": 3.455}, "cations": {"Al": {"anions_around": 4.25, "median_bond_angstrom": 1.794}, "Sn": {"anions_around": 5.906, "median_bond_angstrom": 2.073}}, "largest_force_left_ev_angstrom": 0.04, "structure_from_learned_potential": {"lattice_angstrom": [[11.489, 0.0, 0.0], [0.0, 11.489, 0.0], [0.0, 0.0, 11.489]], "sites_fractional": [["O", 0.0711, 0.1965, 0.571], ["O", 0.5659, 0.3872, 0.6745], ["O", 0.4209, 0.2798, 0.8475], ["O", 0.1921, 0.8587, 0.6384], ["Sn", 0.3104, 0.5857, 0.4285], ["Sn", 0.8866, 0.8877, 0.7554], ["Al", 0.0345, 0.1163, 0.694], ["Sn", 0.815, 0.4682, 0.2547], ["O", 0.1421, 0.9726, 0.4158], ["O", 0.4628, 0.5066, 0.4859], ["O", 0.2256, 0.4458, 0.8693], ["Sn", 0.3093, 0.0272, 0.2872], ["O", 0.6787, 0.1509, 0.2077], ["O", 0.174, 0.0455, 0.1805], ["Al", 0.5493, 0.4234, 0.3822], ["Sn", 0.8945, 0.9256, 0.0892], ["Al", 0.0887, 0.8905, 0.5396], ["O", 0.5682, 0.9637, 0.8117], ["O", 0.6023, 0.096, 0.5652], ["Sn", 0.4164, 0.8911, 0.8822], ["O", 0.8213, 0.3027, 0.5801], ["Sn", 0.3933, 0.7519, 0.1284], ["O", 0.7886, 0.632, 0.1738], ["Sn", 0.6805, 0.7475, 0.2447], ["O", 0.5426, 0.3087, 0.0259], ["O", 0.3663, 0.7351, 0.5017], ["Sn", 0.4818, 0.8382, 0.4216], ["O", 0.4326, 0.0991, 0.1708], ["O", 0.4166, 0.8187, 0.7295], ["O", 0.534, 0.5073, 0.9217], ["O", 0.0166, 0.7577, 0.4898], ["O", 0.5879, 0.697, 0.3923], ["O", 0.8847, 0.0988, 0.3991], ["Sn", 0.4359, 0.156, 0.5037], ["O", 0.1586, 0.1266, 0.7935], ["O", 0.7702, 0.4106, 0.8201], ["O", 0.7731, 0.2147, 0.9788], ["O", 0.3611, 0.066, 0.8933], ["O", 0.91, 0.0863, 0.1716], ["Sn", 0.9401, 0.2615, 0.4642], ["Sn", 0.4264, 0.1802, 0.0076], ["Sn", 0.7058, 0.067, 0.8669], ["O", 0.9123, 0.4528, 0.104], ["Sn", 0.8968, 0.288, 0.8839], ["O", 0.6501, 0.2081, 0.7777], ["O", 0.994, 0.9754, 0.6393], ["O", 0.5923, 0.8986, 0.2938], ["O", 0.4793, 0.4053, 0.2512], ["Sn", 0.6642, 0.2538, 0.6016], ["O", 0.0068, 0.7918, 0.8234], ["Sn", 0.361, 0.5652, 0.8882], ["Sn", 0.5841, 0.9989, 0.1529], ["Sn", 0.5281, 0.4878, 0.1119], ["O", 0.9398, 0.5614, 0.3504], ["O", 0.5536, 0.6666, 0.1433], ["O", 0.2495, 0.4375, 0.3666], ["O", 0.0743, 0.2233, 0.3449], ["O", 0.8256, 0.9537, 0.9212], ["Sn", 0.8123, 0.579, 0.7331], ["Al", 0.0987, 0.5409, 0.8265], ["O", 0.5551, 0.2845, 0.4601], ["Sn", 0.216, 0.5592, 0.1859], ["O", 0.3624, 0.8567, 0.2701], ["Sn", 0.9783, 0.7301, 0.3174], ["O", 0.1949, 0.5956, 0.5652], ["O", 0.0421, 0.95, 0.0023], ["O", 0.7951, 0.6432, 0.8914], ["O", 0.1416, 0.4143, 0.15], ["Sn", 0.1625, 0.0686, 0.9778], ["O", 0.037, 0.2088, 0.9862], ["O", 0.402, 0.0653, 0.6495], ["O", 0.8466, 0.3022, 0.312], ["Sn", 0.2868, 0.7249, 0.6677], ["Sn", 0.0379, 0.0521, 0.3009], ["O", 0.6868, 0.4846, 0.3694], ["O", 0.4242, 0.0026, 0.4203], ["Al", 0.604, 0.9671, 0.658], ["O", 0.8378, 0.5695, 0.5557], ["O", 0.8042, 0.7654, 0.3739], ["O", 0.9123, 0.1587, 0.7751], ["O", 0.5935, 0.0972, 0.0055], ["Sn", 0.8914, 0.6034, 0.0254], ["Al", 0.8165, 0.1563, 0.2724], ["Sn", 0.5914, 0.3611, 0.8467], ["Al", 0.6747, 0.2567, 0.0917], ["Sn", 0.112, 0.7782, 0.9602], ["Sn", 0.1398, 0.3505, 0.9958], ["O", 0.4113, 0.7208, 0.9506], ["O", 0.9597, 0.7577, 0.0806], ["O", 0.3965, 0.5732, 0.7143], ["O", 0.3553, 0.5156, 0.0616], ["Sn", 0.1936, 0.2982, 0.4558], ["O", 0.6917, 0.4059, 0.1328], ["O", 0.0172, 0.4071, 0.8757], ["Sn", 0.7185, 0.7086, 0.5217], ["O", 0.8108, 0.7569, 0.6708], ["O", 0.3614, 0.6228, 0.2631], ["O", 0.7285, 0.8865, 0.1297], ["O", 0.7537, 0.9939, 0.7069], ["O", 0.0467, 0.4023, 0.4984], ["Al", 0.5145, 0.5263, 0.6291], ["O", 0.2119, 0.6619, 0.82], ["O", 0.0585, 0.6033, 0.963], ["O", 0.4749, 0.8964, 0.056], ["O", 0.2565, 0.2168, 0.0232], ["Sn", 0.0154, 0.573, 0.5299], ["O", 0.2409, 0.9014, 0.9412], ["O", 0.2204, 0.7149, 0.0929], ["Sn", 0.3206, 0.1763, 0.7469], ["O", 0.6414, 0.6084, 0.6494], ["O", 0.3109, 0.1839, 0.3794], ["O", 0.1408, 0.6555, 0.3131], ["O", 0.3129, 0.2733, 0.5922], ["O", 0.6029, 0.8542, 0.5539], ["O", 0.9724, 0.8914, 0.2543], ["O", 0.9977, 0.5615, 0.71]]}, "structure_after_r2scan": {"lattice_angstrom": [[11.71, 0.075, 0.219], [0.075, 11.425, 0.1], [0.219, 0.1, 11.194]], "sites_fractional": [["O", 0.0659, 0.2087, 0.5764], ["O", 0.5731, 0.3888, 0.677], ["O", 0.4224, 0.288, 0.849], ["O", 0.1975, 0.8547, 0.6197], ["Sn", 0.3336, 0.5698, 0.4407], ["Sn", 0.8925, 0.8843, 0.7537], ["Al", 0.0317, 0.1253, 0.7053], ["Sn", 0.8031, 0.453, 0.2332], ["O", 0.1457, 0.984, 0.41], ["O", 0.4785, 0.5012, 0.4967], ["O", 0.2314, 0.4489, 0.8713], ["Sn", 0.3005, 0.0256, 0.2992], ["O", 0.673, 0.1378, 0.22], ["O", 0.1763, 0.0488, 0.1773], ["Al", 0.5633, 0.4228, 0.3868], ["Sn", 0.8904, 0.9272, 0.0902], ["Al", 0.0887, 0.8955, 0.5347], ["O", 0.5795, 0.961, 0.8151], ["O", 0.601, 0.0921, 0.5684], ["Sn", 0.421, 0.8969, 0.8831], ["O", 0.815, 0.3048, 0.5745], ["Sn", 0.3749, 0.755, 0.1343], ["O", 0.7374, 0.603, 0.1344], ["Sn", 0.6728, 0.7366, 0.2306], ["O", 0.5349, 0.308, 0.0317], ["O", 0.3846, 0.724, 0.509], ["Sn", 0.4899, 0.8375, 0.4322], ["O", 0.4275, 0.0984, 0.1768], ["O", 0.4158, 0.8323, 0.7248], ["O", 0.5369, 0.5116, 0.9263], ["O", 0.0119, 0.7701, 0.4815], ["O", 0.5967, 0.6918, 0.3957], ["O", 0.8877, 0.101, 0.4043], ["Sn", 0.4363, 0.1573, 0.5035], ["O", 0.1575, 0.1314, 0.7995], ["O", 0.7719, 0.4136, 0.8186], ["O", 0.7671, 0.2096, 0.9817], ["O", 0.3643, 0.0691, 0.8948], ["O", 0.9026, 0.087, 0.1693], ["Sn", 0.9401, 0.2696, 0.4603], ["Sn", 0.422, 0.1819, 0.0097], ["Sn", 0.7162, 0.071, 0.867], ["O", 0.8864, 0.42, 0.0526], ["Sn", 0.8971, 0.3021, 0.9089], ["O", 0.6478, 0.2075, 0.7801], ["O", 0.002, 0.9828, 0.6437], ["O", 0.5907, 0.8901, 0.2947], ["O", 0.4766, 0.4281, 0.2677], ["Sn", 0.6636, 0.249, 0.6013], ["O", 0.0174, 0.7963, 0.8205], ["Sn", 0.3606, 0.5633, 0.8968], ["Sn", 0.5755, 0.9934, 0.155], ["Sn", 0.5282, 0.4924, 0.1144], ["O", 0.933, 0.5661, 0.2249], ["O", 0.5301, 0.6709, 0.1529], ["O", 0.2543, 0.4365, 0.3675], ["O", 0.0759, 0.2265, 0.3424], ["O", 0.8299, 0.9515, 0.9196], ["Sn", 0.825, 0.5771, 0.7264], ["Al", 0.1028, 0.5404, 0.8249], ["O", 0.5584, 0.2797, 0.4579], ["Sn", 0.2087, 0.5455, 0.207], ["O", 0.357, 0.8602, 0.2768], ["Sn", 0.9731, 0.728, 0.2943], ["O", 0.2108, 0.5931, 0.5717], ["O", 0.0419, 0.9456, 0.0052], ["O", 0.8158, 0.6476, 0.8847], ["O", 0.1242, 0.4163, 0.1519], ["Sn", 0.1606, 0.068, 0.9858], ["O", 0.0373, 0.2088, 0.0026], ["O", 0.3916, 0.0794, 0.6544], ["O", 0.8478, 0.2971, 0.3045], ["Sn", 0.2941, 0.7303, 0.6711], ["Sn", 0.0352, 0.0588, 0.2944], ["O", 0.6989, 0.4795, 0.374], ["O", 0.4252, 0.0008, 0.4262], ["Al", 0.6229, 0.9627, 0.6598], ["O", 0.8609, 0.5773, 0.5368], ["O", 0.8058, 0.7507, 0.3488], ["O", 0.9114, 0.1697, 0.7919], ["O", 0.5929, 0.0998, 0.0099], ["Sn", 0.8924, 0.5978, 0.031], ["Al", 0.8098, 0.1504, 0.2781], ["Sn", 0.598, 0.3632, 0.8516], ["Al", 0.6601, 0.2377, 0.0943], ["Sn", 0.1161, 0.7772, 0.9599], ["Sn", 0.1384, 0.3497, 0.9956], ["O", 0.3989, 0.7227, 0.9543], ["O", 0.9431, 0.7557, 0.0953], ["O", 0.4089, 0.5813, 0.722], ["O", 0.3525, 0.512, 0.0736], ["Sn", 0.1878, 0.298, 0.4608], ["O", 0.6762, 0.3825, 0.1449], ["O", 0.0337, 0.3972, 0.8578], ["Sn", 0.7312, 0.707, 0.5134], ["O", 0.8178, 0.759, 0.6642], ["O", 0.3357, 0.6337, 0.2761], ["O", 0.7241, 0.8836, 0.1241], ["O", 0.7653, 0.9977, 0.7025], ["O", 0.0433, 0.4145, 0.482], ["Al", 0.5288, 0.5321, 0.6382], ["O", 0.2133, 0.6647, 0.8239], ["O", 0.056, 0.6022, 0.9651], ["O", 0.4711, 0.8948, 0.0576], ["O", 0.2552, 0.2199, 0.0212], ["Sn", 0.0402, 0.5894, 0.525], ["O", 0.243, 0.9023, 0.9467], ["O", 0.2028, 0.7111, 0.1095], ["Sn", 0.3148, 0.1946, 0.7531], ["O", 0.6594, 0.6036, 0.647], ["O", 0.308, 0.1839, 0.3858], ["O", 0.1069, 0.6256, 0.3411], ["O", 0.305, 0.2903, 0.5947], ["O", 0.6167, 0.8513, 0.5542], ["O", 0.9777, 0.8978, 0.2548], ["O", 0.0076, 0.5688, 0.7056]]}, "run_times": ["r²SCAN and HSE06 on the channel's crystal in our DFT code (8 atoms): 120 s on 16 vCPUs (Intel Xeon).", "melt, quench and vibrations of the glass with PET-MAD, 6 runs (116 atoms): 1,803 to 2,078 s each on 4 vCPUs (AMD EPYC).", "r²SCAN relaxation of the glass in our DFT code, 6 runs (116 atoms): 131 to 1,586 s each on 16 vCPUs (AMD EPYC, Intel Xeon).", "levels of the glass in our DFT code, once with HSE06 and twice with dielectric-dependent PBE0, 6 runs (116 atoms): 427 to 1,094 s each on 16 vCPUs (AMD EPYC, Intel Xeon).", "melt and quench of the insulator on the channel with PET-MAD, 10 runs (220 atoms): 966 to 1,546 s each on 16 vCPUs (AMD EPYC).", "r²SCAN relaxation of the stack in our DFT code, 10 runs (220 atoms): 226 to 563 s each on 16 vCPUs (AMD EPYC, Intel Xeon)."]}